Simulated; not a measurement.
{"formula": "Zr9Mo4O3", "space_group": "P6_3/mmc", "property": "phonon spectrum", "method": {"name": "harmonic phonons by finite displacements in r²SCAN", "program": "The DFT code for the forces and phonopy 4.13 for the interpolation, with our own scripts for the force constants and sums", "known_error": "In our tests on crystals that r²SCAN makes metals without moments, the entropy at 298 K was typically 2% from the measured one and at worst 13% too low (13 crystals), the highest optical frequency at Γ, without any longitudinal shift, typically 4% and at worst 14% (14), and the zone's boundary wasn't tested."}, "notes": ["The force constants are from frozen waves at 4 distinct wavevectors, on a superlattice that is at least 16 Å across.", "The electrons are smeared by 0.15 eV, which weakens any anomaly that comes from the Fermi surface.", "The sums over the modes are given whether or not the crystal survives to each temperature, and leave out anharmonicity, thermal expansion and the electrons' part.", "The k-points can move a metal's low modes far: in our tests a denser mesh raised one by half in one metal, and made a large imaginary one real in another.", "An instability that the Fermi surface causes between the calculated wavevectors could be missed, as could a weak one to a uniform strain.", "The Debye temperature is that of a Debye spectrum with the same mean frequency, and can lie far from the usual one, which rests on the sound waves.", "The dispersion's lines are in the reciprocal axes of the conventional cell, and run from Γ up to the wave that doubles the primitive cell. A point with * is interpolated, which is least sure for the lowest branches, and can make a real mode imaginary. Only the lowest and the highest modes are listed, and … stands for the rest."], "values": {"has_imaginary_modes": false, "highest_frequency_cm-1": 472, "optical_frequencies_at_gamma_cm-1": [95, 95, 110, 110, 110, 110, 117, 117, 120, 120, 123, 125, 126, 126, 135, 135, 137, 143, 149, 149, 149, 150, 150, 152, 153, 153, 157, 157, 159, 160, 161, 165, 165, 169, 169, 169, 172, 174, 174, 175, 177, 177, 183, 183, 186, 186, 186, 187, 187, 191, 192, 196, 196, 199, 199, 201, 205, 205, 207, 210, 211, 211, 217, 224, 225, 225, 226, 226, 230, 230, 239, 243, 263, 263, 267, 352, 352, 361, 368, 368, 373, 385, 385, 390, 390, 392, 395, 440, 440, 444, 467, 467, 471], "frequencies_at_zone_boundary_cm-1": {"A": [56, 56, 56, 56, 104, 104, 104, 104, 109, 109, 125, 125, 125, 125, 131, 131, 131, 131, 136, 136, 137, 137, 148, 148, 148, 148, 150, 150, 150, 150, 151, 151, 155, 155, 163, 163, 164, 164, 164, 164, 173, 173, 176, 176, 185, 185, 185, 185, 192, 192, 192, 192, 196, 196, 197, 197, 197, 197, 202, 202, 206, 206, 206, 206, 218, 218, 227, 227, 227, 227, 229, 229, 241, 241, 241, 241, 254, 254, 360, 360, 360, 360, 369, 369, 388, 388, 388, 388, 393, 393, 453, 453, 453, 453, 455, 455], "M": [63, 65, 68, 68, 87, 96, 109, 110, 114, 114, 114, 121, 128, 129, 129, 130, 131, 131, 133, 138, 140, 143, 145, 145, 148, 149, 151, 153, 156, 157, 159, 160, 161, 164, 165, 166, 166, 168, 168, 171, 172, 172, 174, 177, 178, 179, 180, 180, 181, 183, 186, 191, 195, 198, 198, 198, 199, 199, 205, 206, 208, 209, 210, 211, 217, 221, 222, 226, 229, 229, 230, 233, 234, 239, 248, 258, 264, 266, 352, 356, 358, 368, 370, 370, 384, 387, 391, 391, 392, 392, 439, 442, 442, 468, 469, 471], "L": [82, 82, 86, 86, 88, 88, 92, 92, 108, 108, 115, 115, 120, 120, 123, 123, 129, 129, 141, 141, 142, 142, 146, 146, 153, 153, 155, 155, 155, 155, 159, 159, 161, 161, 164, 164, 169, 169, 170, 170, 172, 172, 176, 176, 180, 180, 181, 181, 184, 184, 190, 190, 192, 192, 198, 198, 201, 201, 204, 204, 206, 206, 213, 213, 216, 216, 225, 225, 227, 227, 237, 237, 246, 246, 247, 247, 250, 250, 360, 360, 362, 362, 367, 367, 388, 388, 388, 388, 393, 393, 453, 453, 453, 453, 458, 458]}, "dispersion_cm-1": {"(ζ, 0, 0)": {"ζ = 0": [0, 0, 0, 95, 95, 110, 110, 110, 110, 117, 117, 120, 120, 123, 125, 126, 126, 135, 135, 137, 143, 149, 149, 149, 150, 150, "…", 395, 440, 440, 444, 467, 467, 471], "ζ = 1/4*": [33, 34, 64, 90, 94, 98, 103, 104, 104, 116, 117, 121, 125, 127, 127, "…", 440, 443, 467, 468, 472], "ζ = 1/2": [63, 65, 68, 68, 87, 96, 109, 110, 114, 114, 114, 121, 128, 129, 129, 130, "…", 442, 442, 468, 469, 471]}, "(ζ, ζ, 0)": {"ζ = 0": [0, 0, 0, 95, 95, 110, 110, 110, 110, 117, 117, 120, 120, 123, 125, 126, 126, 135, 135, 137, 143, 149, 149, 149, 150, 150, "…", 395, 440, 440, 444, 467, 467, 471], "ζ = 1/3*": [70, 70, 73, 74, 74, 79, 113, 114, 117, 117, 118, 118, 122, 128, 128, 133, 137, 137, 138, 138, 139, 139, 145, 145, "…", 392, 439, 442, 442, 468, 471, 471], "ζ = 1/2": [63, 65, 68, 68, 87, 96, 109, 110, 114, 114, 114, 121, 128, 129, 129, 130, "…", 442, 442, 468, 469, 471]}, "(0, 0, ζ)": {"ζ = 0": [0, 0, 0, 95, 95, 110, 110, 110, 110, 117, 117, 120, 120, 123, 125, 126, 126, 135, 135, 137, 143, 149, 149, 149, 150, 150, "…", 395, 440, 440, 444, 467, 467, 471], "ζ = 1/4*": [28, 28, 59, 82, 82, 106, 106, 108, 108, 116, 116, 125, 126, 126, 129, 134, 136, 136, 138, 138, 140, 140, 143, 143, 143, "…", 394, 444, 444, 447, 462, 462, 466], "ζ = 1/2": [56, 56, 56, 56, 104, 104, 104, 104, 109, 109, 125, 125, 125, 125, 131, 131, 131, 131, 136, 136, 137, 137, 148, 148, 148, 148, 150, 150, 150, 150, 151, 151, 155, 155, 163, 163, 164, 164, 164, 164, 173, 173, 176, 176, "…", 369, 369, 388, 388, 388, 388, 393, 393, 453, 453, 453, 453, 455, 455]}}, "density_of_states": {"bin_width_cm-1": 25, "percent_of_modes": [0, 1, 2, 4, 8, 11, 18, 16, 10, 8, 3, 0, 0, 0, 6, 6, 0, 2, 4]}, "mean_frequency_cm-1": 213, "mean_frequency_by_element_cm-1": {"Zr": 169, "Mo": 176, "O": 392}, "debye_temperature_of_the_mean_frequency_K": 408, "widest_gap_cm-1": 85, "branch_groups": [{"branches": 78, "range_cm-1": [0, 267], "kinetic_energy_percent": {"Zr": 68, "Mo": 31}}, {"branches": 6, "range_cm-1": [352, 373], "kinetic_energy_percent": {"O": 96}}, {"branches": 6, "range_cm-1": [384, 395], "kinetic_energy_percent": {"O": 97}}, {"branches": 6, "range_cm-1": [439, 472], "kinetic_energy_percent": {"O": 95}}], "zero_point_energy_meV_per_atom": 39.6, "vibrational_free_energy_meV_per_atom": {"50 K": 39, "100 K": 37, "200 K": 22, "298 K": -2, "600 K": -119, "1000 K": -332}, "vibrational_entropy_J_per_K_mol_atoms": {"50 K": 1.7, "100 K": 7.8, "200 K": 19.6, "298 K": 28.2, "600 K": 44.7, "1000 K": 57.3}, "isochoric_heat_capacity_J_per_K_mol_atoms": {"50 K": 4.7, "100 K": 13.2, "200 K": 20.3, "298 K": 22.6, "600 K": 24.3, "1000 K": 24.7}, "isochoric_specific_heat_at_298_K_J_per_g_K": 0.288, "mean_on_site_force_constant_N_per_m": {"Zr": 169, "Mo": 188, "O": 149}, "rms_displacement_along_one_axis_at_298_K_Å": {"Zr": 0.067, "Mo": 0.062, "O": 0.072}, "rms_displacement_along_one_axis_at_0_K_Å": {"Zr": 0.035, "Mo": 0.033, "O": 0.054}, "rms_displacement_by_axis_at_298_K_Å": {"Zr": {"c": 0.066, "perpendicular to c": 0.067}, "Mo": {"c": 0.064, "perpendicular to c": 0.062}, "O": {"c": 0.069, "perpendicular to c": 0.073}}}, "structure": {"cell": {"a": 8.654, "c": 8.493}, "sites": [["Zr", "6h", 0.4539, 0.9078, 0.25], ["Zr", "12k", 0.2052, 0.4104, 0.562], ["Mo", "2a", 0, 0, 0], ["Mo", "6h", 0.1077, 0.2154, 0.25], ["O", "6g", 0.5, 0, 0]], "relaxed_in": "r²SCAN", "starting_structure": "a calculated one from the Materials Cloud three-dimensional crystals database, as copied in the data set Massive Atomic Diversity"}, "ground_state": {"method": "r²SCAN", "program": "dft", "energy_above_hull_meV_per_atom": 0, "magnetic_order": "none"}, "notes_on_the_results": {"notes": ["The zone's boundary is listed only where a wave doubles the cell. The softest mode there has 67% of its kinetic energy on Zr and 30% on Mo, and moves the atoms mostly perpendicular to c."]}, "run_times": {"this_property": ["r²SCAN single point, 50 runs: from 27 s (32 atoms, 6×6×6 k-mesh) to 11 min (64 atoms, 108 k-points) on 16 vCPUs (AMD EPYC), summing to 4.1 h.", "phonopy, phonon spectrum and thermal properties from given force constants (32 atoms): 3 s on 4 vCPUs (AMD EPYC).", "phonopy, phonon density of states from given force constants (32 atoms): 2 s on 4 vCPUs (AMD EPYC).", "phonopy, phonon dispersion from given force constants (32 atoms): 1 s on 4 vCPUs (AMD EPYC).", "Together these used 65 vCPU-hours."]}}